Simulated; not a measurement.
{"formula": "CaV4O10", "space_group": "Pmm2", "property": "altermagnetism and spin splitting", "method": {"name": "r²SCAN+U (U = 1 eV on V)", "program": "dft", "known_error": "Its classing of a given order agreed with a second analysis for all 137 antiferromagnets in our tests, so it is as sure as the calculated order and structure."}, "notes": ["The remaining notes are on the crystal's structure and ground state.", "r²SCAN+U can choose the wrong magnetic order, or give one to a crystal that really has none.", "A U can give moments to a compound with one d electron that really has none, as it does the metal SrVO₃, and VO₂, whose ions really pair.", "With a U, an order of the d orbitals can distort a crystal far more than it really does."], "caution": "The crystal's structure or ground state is in some doubt; see the notes after the results.", "values": {"is_altermagnet": false, "largest_spin_moment_within_a_sphere_μB": 0.69, "best_other_order_less_best_altermagnet_meV_per_magnetic_atom": -2.5}, "structure": {"cell": {"a": 3.578, "b": 11.288, "c": 4.811}, "sites": [["Ca", "1a", 0, 0, 0], ["V", "2g", 0, 0.3491, 0.2209], ["V", "2h", 0.5, 0.1553, 0.4619], ["O", "1b", 0, 0.5, 0.3258], ["O", "1c", 0.5, 0, 0.31], ["O", "2g", 0, 0.1768, 0.3202], ["O", "2g", 0, 0.35, 0.8939], ["O", "2h", 0.5, 0.1276, 0.798], ["O", "2h", 0.5, 0.3217, 0.3333]], "relaxed_in": "r²SCAN+U (U = 1 eV on V)", "starting_structure": "a calculated one from the Alexandria database"}, "ground_state": {"method": "r²SCAN+U", "program": "dft", "energy_above_hull_meV_per_atom": 39, "magnetic_order": "antiferromagnetic"}, "notes_on_the_results": {"notes": ["In the calculated order, spins are opposed in all of the V2–V2 pairs at 3.51 Å and in all at 3.58 Å. An element's sites are numbered as they come in the structure. The real crystal's pattern can be another.", "It isn't an altermagnet, since a translation takes one spin's atoms to the other's, which makes the two spins' bands the same at every k-point. Of the orders that were searched, the best altermagnet lies 2.5 meV per magnetic atom higher. That compares the best order of each sort on the structure and k-points of the search's rougher runs, and so leaves out what each gains by relaxing.", "The remaining notes are on the crystal's structure and ground state.", "The crystal's relaxation began in space group Amm2 with 15 atoms in the primitive cell, and didn't keep that symmetry.", "Learned potentials relaxed some other structures of this formula and put them higher, and DFT didn't calculate them, so one may still be lower."]}}